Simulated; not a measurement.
{"what": "The passage of one Sn atom through graphene with a divacancy whose 4 rim atoms are replaced by O.", "series": ["Metals through graphene with a divacancy whose 4 rim atoms are replaced by O (the metal changes)", "Sn through openings in graphene (the opening changes)"], "method": "Plane-wave PAW DFT in our DFT code, with a smooth cutoff about 540 eV, Gaussian smearing of 0.05 eV, a dipole correction and a search for lower electronic states at each minimum and top. Structures, and every value that names no other method, are from r²SCAN+rVV10 on a shifted 2×2 k-mesh, at its own lattice constant. The values of HSE06+rVV10, rev-vdW-DF2, RPBE are single points at those structures, and not their own minima or saddles. HSE06's rVV10 has our DFT code's own fitted damping. RPBE has no dispersion. Each value under energies includes the change that r²SCAN+rVV10 gave on a shifted 4×4 k-mesh. The periodic cell is neutral, with one guest, and the sheet free-standing, with no substrate, metal film or field. Energies are static, with no zero-point or thermal terms, and with collinear spin and no spin–orbit coupling.", "search": "The learned potential PET-MAD-S 1.6 proposed the structures: it dropped the atom on up to ten spots of each face (or of one, where they're alike) and put it at 16 random places in the sheet, all within 2.5 Å of the defect's middle, and relaxed 14 ways through, of which 3 had their minima relaxed in DFT. The minima and tops given here were then relaxed in r²SCAN+rVV10, with every atom free and the cell fixed, the tops by a climbing elastic band. The atom was also dropped into the widest channel in r²SCAN+rVV10 itself. The path is the lowest over all those hops, which may be joined through copies by symmetry. Hops that looked far lower than the highest weren't climbed. No path was tried on which the atom stays behind in place of one of the sheet's, so a lower route may exist.", "lab_check": "The barriers are unchecked, as we found no measured one for a metal's passage through a known opening. Against related measurements, mostly on supported sheets or bulk crystals, r²SCAN+rVV10 missed two of our marks. Taking a top under the free atom's energy plus 0.3 eV as passable, it gave 4 of 5 reported outcomes (3 of them inferred with DFT's help), but not the only one that was blocked, Au at bilayer silica. For K on graphene it gave a binding 46% (0.46 eV) stronger, and a height just over 7% lower, than those on graphite, against marks of 25% and 7%. It met our marks on 6 bond lengths in graphene's holes (1.2% off on average; 4 are EXAFS fits of N-doped carbon powders) and on adatoms' sites and magnetism (5 of 6 right, but not Co's site).", "known_errors": "The search can miss a lower path or minimum. A second one, with other random starts and twice the effort, moved 5 of 58 random cases' barriers by over 0.1 eV: one down by 0.4 eV (53%), and four up by 8 to 14%. Another learned potential led DFT to a barrier over 0.1 eV lower in 2 of 27 (by 4 to 5%), and to such a deeper minimum in 1 of 28 (by 7% of its binding). Cells about twice as large moved 10 barriers by 0.05 eV on average (1.5% of their mean, but 45% of the smallest), and their binding energies by up to 7%, though the cases that depend most on the k-mesh weren't among them. In 4 cases VASP, on the same structures, differed by up to 0.02 eV in the barrier (at most 8%) and up to 0.13 eV in the binding energy (29% of that one).", "definitions": "A minimum counts if the guest has pulled none of the sheet's atoms from its place and lies within 3.3 Å of the defect's axis, or else only where no other was found. A landing is the lowest such one that an atom dropped from that side relaxed into, which can lie within the sheet, or at which the proposed paths stopped at over 0.5 Å from the middle on that side, if the way from there has the same top. A barrier is the path's top over that landing, so it leaves out the energy to get away again afterwards. The binding energy is the free atom's and the empty sheet's, less that of the deepest minimum that counts, which needn't lie on the path. A height is over the sheet's middle plane, as that lies about the atom. The solid metal is β-Sn.", "empty_sheet": {"cell": "C66O4", "unstrained_lattice_constant_A": 2.455, "faces_are_alike": true, "widest_straight_channel_radius_to_the_nuclei_A": 1.9, "buckling_A": 0.01, "cell_moment_muB": {"r²SCAN+rVV10": 0.0, "HSE06+rVV10": 0.0, "rev-vdW-DF2": 0.0, "RPBE": 0.0}, "work_function_of_the_upper_face_eV": 3.96, "about": "This is the lowest form that was found from starts near the plain cut. One whose atoms have hopped to other sites could be lower.", "largest_move_as_the_opening_relaxed_A": 0.1}, "free_atom_moment_muB": {"r²SCAN+rVV10": 2.0, "HSE06+rVV10": 2.0, "rev-vdW-DF2": 2.0, "RPBE": 2.0}, "outcome": "In its deepest minimum the guest has opened a bond of the sheet, and pushed one O 2.1 Å from its site. That minimum still counts, as each atom keeps at least half of its bonds.", "energies": {"barrier_from_above_eV": {"r²SCAN+rVV10": 1.96, "HSE06+rVV10": 1.92, "rev-vdW-DF2": 1.87, "RPBE": 2.0}, "binding_energy_eV": {"r²SCAN+rVV10": 1.18, "HSE06+rVV10": 1.03, "rev-vdW-DF2": 1.18, "RPBE": 0.51}, "top_over_the_free_atom_eV": {"r²SCAN+rVV10": 0.78, "HSE06+rVV10": 0.89, "rev-vdW-DF2": 0.7, "RPBE": 1.49}, "deepest_minimum_over_the_solid_metal_eV": {"r²SCAN+rVV10": 2.21}, "top_over_the_solid_metal_eV": {"r²SCAN+rVV10": 4.17}, "deepest_minimum_over_an_adatom_on_the_perfect_sheet_eV": {"r²SCAN+rVV10": -0.72, "HSE06+rVV10": -0.58, "rev-vdW-DF2": -0.71, "RPBE": -0.54}, "top_over_an_adatom_on_the_perfect_sheet_eV": {"r²SCAN+rVV10": 1.24, "HSE06+rVV10": 1.35, "rev-vdW-DF2": 1.17, "RPBE": 1.46}}, "agreement": {"barrier_from_above": "The 4 functionals span 0.13 eV (7% of r²SCAN+rVV10's value), and agree on the sign.", "binding_energy": "The 4 functionals span 0.67 eV (57% of r²SCAN+rVV10's value), and agree on the sign.", "top_over_the_free_atom": "The 4 functionals span 0.79 eV (101% of r²SCAN+rVV10's value), and agree on the sign."}, "rates": {"about": "log₁₀ of the passages a second of an atom at the upper landing, by Arrhenius's law with an assumed, and not calculated, attempt frequency of 10¹³ per second. It leaves out getting away on the far side, and the atom's leaving by easier ways.", "at_100_C": {"r²SCAN+rVV10": -13.5, "HSE06+rVV10": -12.9, "rev-vdW-DF2": -12.3, "RPBE": -14.0, "spread_in_decades": 1.8}, "at_400_C": {"r²SCAN+rVV10": -1.7, "HSE06+rVV10": -1.4, "rev-vdW-DF2": -1.0, "RPBE": -2.0, "spread_in_decades": 1.0}}, "landing_from_above": {"height_A": 1.33, "nearest_neighbours_A": {"O": [2.04], "C": [2.21]}, "guest_hirshfeld_moment_muB": 0.0, "guest_bader_charge_e": 1.26, "sheet_bonds_opened": ["C–O from 1.38 to 2.79 Å"], "largest_move_of_a_sheet_atom_A": 2.14, "cell_moment_muB": {"r²SCAN+rVV10": 0.0, "HSE06+rVV10": 0.0, "rev-vdW-DF2": 0.0, "RPBE": 0.0}, "work_function_of_the_upper_face_eV": 4.04}, "top_of_the_path": {"height_A": 0.02, "nearest_neighbours_A": {"O": [2.12], "C": [2.14]}, "guest_hirshfeld_moment_muB": 0.0, "guest_bader_charge_e": 1.3, "sheet_bonds_opened": ["C–O from 1.38 to 2.83 Å"], "largest_move_of_a_sheet_atom_A": 1.63, "cell_moment_muB": {"r²SCAN+rVV10": 0.0, "HSE06+rVV10": 0.0, "rev-vdW-DF2": 0.0, "RPBE": 0.0}, "work_function_of_the_upper_face_eV": 4.29, "energy_of_bending_the_sheet_alone_eV": 4.22}, "path": {"about": "From above to below, in r²SCAN+rVV10, without the finer mesh. Energies count from the landing from above, and the images' include the smearing's entropy.", "steps": [{"minimum_eV": 0.0, "height_A": 1.33, "nearest_neighbours_A": {"O": [2.04], "C": [2.21]}}, {"hop": "climbed", "top_eV": 1.53, "images_height_A": [1.33, 1.84, 1.86, 1.51, 1.87, 2.72, 2.84, 2.74, 2.46], "images_eV": [0.0, 0.55, 1.34, 0.53, 1.53, 0.8, 0.77, 0.8, 0.51], "images_cell_moment_muB": [0.0, 0.0, 0.0, 0.0, 0.0, 2.0, 2.0, 2.0, 2.0], "its_dips_relaxed": [{"minimum_eV": 0.49, "height_A": 1.45, "nearest_neighbours_A": {"C": [2.14], "O": [2.21]}}]}, {"minimum_eV": 0.51, "height_A": 2.46, "nearest_neighbours_A": {"C": [2.49, 2.72, 2.72]}}, {"hop": "a copy of another by symmetry", "top_eV": 1.53, "images_height_A": [2.46, 2.49, 2.51, 2.63, 2.24, 1.87, 1.54, 1.46], "images_eV": [0.51, 0.57, 0.93, 0.8, 0.95, 1.53, 0.58, 0.49], "images_cell_moment_muB": [2.0, 2.0, 2.0, 2.0, 2.0, 0.0, 0.0, 0.0], "its_dips_relaxed": [{"minimum_eV": 0.75, "height_A": 2.63, "nearest_neighbours_A": {"O": [2.76]}}]}, {"minimum_eV": 0.49, "height_A": 1.46, "nearest_neighbours_A": {"C": [2.14], "O": [2.21]}}, {"hop": "a copy of another by symmetry", "top_eV": 1.96, "images_height_A": [1.46, 1.37, 0.96, 0.02, -1.17, -1.33], "images_eV": [0.49, 0.55, 0.93, 1.96, 0.28, 0.0], "images_cell_moment_muB": [0, 0, 0, 0, 0, 0]}, {"minimum_eV": 0.0, "height_A": -1.33, "nearest_neighbours_A": {"O": [2.04], "C": [2.21]}}], "crosses_this_far_from_the_axis_A": 0.7, "higher_paths_tops_eV": [2.09, 2.09]}, "structures": {"about": "Cartesian positions in Å, from r²SCAN+rVV10, of the guest and of 24 of the sheet's atoms about its way.", "cell": [[14.728, 0.0, 0.0], [-7.364, 12.755, 0.0], [0.0, 0.0, 14.0]], "empty": ["C -1.78 2.49 0.00", "O -0.58 1.81 0.00", "C -1.82 3.88 0.00", "C 1.82 -3.88 0.00", "O 0.58 -1.81 0.00", "C 1.78 -2.49 0.00", "O 1.86 0.41 0.00", "C 3.04 -0.30 0.00", "C 0.63 2.48 0.00", "C 1.84 1.78 0.00", "C -0.59 4.62 0.00", "C 0.63 3.90 0.00", "C 2.98 -1.72 0.00", "C 4.27 0.37 0.00", "C 3.06 2.49 0.00", "C 4.30 1.79 0.00", "C -4.27 -0.37 0.00", "C -3.06 -2.49 0.00", "C -3.04 0.30 0.00", "O -1.86 -0.41 0.00", "C -2.98 1.72 0.00", "C -0.63 -3.90 0.00", "C -1.84 -1.78 0.00", "C -0.63 -2.48 0.00"], "landing_from_above": ["Sn 0.62 0.49 1.61", "C -1.83 2.54 -0.21", "O -0.62 1.89 -0.25", "C -1.86 3.93 -0.27", "C 1.82 -3.89 0.06", "O 0.61 -1.79 0.31", "C 1.84 -2.51 0.25", "O 2.53 -0.18 1.95", "C 3.23 -0.49 0.89", "C 0.59 2.59 -0.17", "C 1.67 1.82 0.19", "C -0.63 4.66 -0.33", "C 0.59 3.97 -0.29", "C 3.06 -1.80 0.34", "C 4.30 0.33 0.44", "C 2.98 2.46 0.21", "C 4.24 1.76 0.35", "C -4.27 -0.35 -0.05", "C -3.06 -2.48 -0.05", "C -3.06 0.33 -0.05", "O -1.85 -0.38 -0.01", "C -3.01 1.75 -0.12", "C -0.62 -3.89 0.06", "C -1.83 -1.76 0.03", "C -0.62 -2.46 0.13"], "top_of_the_path": ["Sn -0.16 0.73 -0.16", "C -1.91 2.55 -0.81", "O -0.95 2.10 -1.56", "C -1.83 3.87 -0.23", "C 1.83 -3.88 0.02", "O 0.60 -1.84 -0.20", "C 1.81 -2.49 0.05", "O 2.04 0.45 0.94", "C 3.11 -0.30 0.50", "C 0.75 2.47 0.67", "C 1.99 1.87 0.76", "C -0.58 4.54 0.05", "C 0.65 3.86 0.36", "C 3.00 -1.71 0.26", "C 4.33 0.37 0.39", "C 3.19 2.53 0.55", "C 4.38 1.80 0.44", "C -4.34 -0.38 -0.40", "C -3.09 -2.52 -0.34", "C -3.17 0.30 -0.66", "O -2.05 -0.49 -0.98", "C -3.09 1.74 -0.57", "C -0.63 -3.89 -0.13", "C -1.88 -1.81 -0.50", "C -0.64 -2.47 -0.28"]}, "run_times": ["relaxation with r²SCAN+rVV10 in our DFT code (2 atoms): 4 s on 8 vCPUs (AMD EPYC).", "starting structures, relaxed by the learned potential PET-MAD-S 1.6 (70 atoms): 58 s on 4 vCPUs (AMD EPYC).", "r²SCAN+rVV10 relaxations in our DFT code, with searches for lower electronic states, 16 runs (70 to 71 atoms): 95 to 909 s each on 16 vCPUs (AMD EPYC, Intel Xeon).", "a search for resting places and paths, by the learned potential PET-MAD-S 1.6 (71 atoms): 1,465 s on 8 vCPUs (AMD EPYC).", "r²SCAN+rVV10 climbing elastic band in our DFT code, with a search for lower electronic states at its top, 6 runs (71 atoms): 271 to 2,717 s each on 16 vCPUs (AMD EPYC, Intel Xeon).", "single points in our DFT code, with searches for lower electronic states, by r²SCAN+rVV10, rev-vdW-DF2, RPBE, 4 runs (1 to 71 atoms): 248 to 442 s each on 16 vCPUs (AMD EPYC).", "HSE06+rVV10 single point in our DFT code, started from r²SCAN+rVV10's, with searches for lower electronic states, 2 runs (71 atoms): 1,321 to 1,613 s each on 16 vCPUs (Intel Xeon).", "single points in our DFT code, with searches for lower electronic states, by r²SCAN+rVV10 (70 atoms): 238 s on 16 vCPUs (AMD EPYC).", "HSE06+rVV10 single point in our DFT code, started from r²SCAN+rVV10's, with searches for lower electronic states, 2 runs (1 to 70 atoms): 37 to 38 s each on one H200.", "r²SCAN+rVV10 relaxation of the solid metal in our DFT code (2 atoms): 47 s on 8 vCPUs (AMD EPYC)."]}